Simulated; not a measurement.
{"formula": "MgPd12Au3", "space_group": "P4/mmm", "property": "Bader charges", "method": {"name": "r²SCAN, with Bader's analysis of the density", "program": "our DFT code", "known_error": "In our tests on over 100 crystals, our DFT code's and VASP's mean charges of an element differed by 0.01 e in the median, and by about 0.3 e at most, in perchlorates, where our DFT code's match a calculation with all the electrons."}, "notes": ["Sites are numbered by element in the order of the structure's list, and are given only where an element's atoms differ by 0.05 e or more.", "A Bader charge is not an oxidation state: in a salt it's usually smaller, and in an alloy it also counts how the atoms share the space.", "Our own script averages the atoms' charges, and gives any maximum of the density on a bond between two like atoms of a non-metal or metalloid to those atoms.", "Electrons between the atoms, as in an electride, count as an atom's unless the density has a maximum there.", "The values leave out spin–orbit coupling.", "The remaining notes are on the crystal's structure and ground state.", "r²SCAN can give a metal moments that are too large, or that the real one lacks, and can choose the wrong order."], "structure": {"cell": {"a": 3.95, "c": 15.832}, "sites": [["Mg", "1a", 0, 0, 0], ["Pd", "1c", 0.5, 0.5, 0], ["Pd", "1d", 0.5, 0.5, 0.5], ["Pd", "2h", 0.5, 0.5, 0.248], ["Pd", "4i", 0, 0.5, 0.1221], ["Pd", "4i", 0, 0.5, 0.3743], ["Au", "1b", 0, 0, 0.5], ["Au", "2g", 0, 0, 0.2484]], "relaxed_in": "r²SCAN", "starting_structure": "a calculated one from the Alexandria database"}, "values": {"mean_charges_e": {"Mg": 1.62, "Pd": -0.1, "Au": -0.16}, "charges_of_unlike_sites_e": {"Pd1": -0.47, "Pd2": 0.05, "Pd3": 0.03, "Pd4": -0.25, "Pd5": 0.05}, "mean_basin_volumes_Å3": {"Mg": 5.3, "Pd": 15.9, "Au": 17.2}}, "ground_state": {"method": "r²SCAN", "program": "our DFT code", "energy_above_hull_meV_per_atom": 10, "magnetic_order": "ferromagnetic"}, "notes_on_the_results": {"notes": ["The remaining notes are on the crystal's structure and ground state.", "Spin–orbit coupling takes the ground state's largest spin moment from 0.09 to 0.06 μB."]}, "run_times": {"this_property": ["Our DFT code, r²SCAN single point with Bader charges (16 atoms, 864 k-points, spin-polarised): 2.4 min on 16 vCPUs (Intel Xeon)."]}}